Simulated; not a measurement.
{"formula": "Cs2AgF4", "space_group": "Cmce", "property": "relaxed structure and ground state", "method": {"name": "PBE+D3", "program": "dft", "in_general": "The crystal is relaxed with density functional theory in a plane-wave PAW code, using PBE+D3, with spin. That is PBE, a GGA functional, with the D3(BJ) correction for dispersion forces. DFT starts from a learned potential's guess (PET-MAD or PET-OMat) where that lies near the starting structure, and from the starting structure too where the guess goes far. A few collinear magnetic orders are tried wherever a moment survives, and the relaxation keeps the starting symmetry unless such an order lowers it. All this is at 0 K, for perfectly ordered crystals, without zero-point energy, spin–orbit coupling or a Hubbard U.", "caveats": ["An early structure has it in I4/mmm. This is the accepted orthorhombic one, with long and short Ag–F bonds in each layer."]}, "values": {"volume_Å3_per_atom": 21.8, "density_g_per_cm3": 4.89, "formation_energy_eV_per_atom": -2.127, "band_gap_eV": 0.53, "least_direct_gap_eV": 0.54, "magnetic_order": "antiferromagnetic", "net_spin_moment_μB_per_formula_unit": 0.0, "largest_atomic_spin_moment_μB": 0.46}, "structure": {"cell": {"a": 14.357, "b": 6.521, "c": 6.521}, "sites": [["Cs", "8d", 0.3569, 0, 0], ["Ag", "4a", 0, 0, 0], ["F", "8d", 0.1508, 0, 0], ["F", "8f", 0, 0.2307, 0.2307]], "relaxed_in": "PBE+D3", "starting_structure": "a calculated one from the Materials Project", "before_relaxation": {"space_group": "Cmce", "cell": {"a": 14.291, "b": 6.435, "c": 6.434}, "sites": [["Cs", "8d", 0.3566, 0, 0], ["Ag", "4a", 0, 0, 0], ["F", "8d", 0.1494, 0, 0], ["F", "8f", 0, 0.2325, 0.2307]]}}, "notes_on_the_results": {"notes": ["Relaxed Cs₂AgF₄: space group Cmce, 14 atoms in the primitive cell, 21.80 Å³ per atom, 4.89 g/cm³", "Neighbours: Cs has 9 F (1 at 2.96, 4 at 3.09 and 4 at 3.26 Å). Ag has 6 F (2 at 2.13, 2 at 2.16 and 2 at 2.48 Å) [AgF₆ octahedron, uneven bonds]. F1 has 1 Ag at 2.16 Å and 5 Cs (1 at 2.96 and 4 at 3.26 Å). F2 has 2 Ag at 2.13 and 2.48 Å (180° apart) and 4 Cs at 3.09 Å. The shortest Cs–Ag distance is 3.85 Å.", "DFT ends in this structure both from the starting structure and from a learned potential's guess.", "Formation energy: −2.127 eV per atom, from bcc Cs (space group Im-3m), fcc Ag (space group Fm-3m) and F₂ molecules.", "Magnetism: undecided, since the lowest states are too close to rank with confidence. One has a net moment of 1.0 μB per formula unit, and the results here are for another, which is antiferromagnetic, with no net moment. Spins are opposed in half of the Ag–Ag pairs at 4.61 Å and in half at 6.52 Å. The spins form (110) layers 3.0 Å apart, two up and two down. The pairs that F bridges at over 140° are Ag–F–Ag at 4.61 Å (180°), half opposed. The moments within atomic spheres, whose radii are about 0.4 of each atom's shortest bond and so grow with it, are Ag ±0.46, F1 ±0.10, F2 ±0.10 μB.", "This is the lowest state found from nine collinear starts. On the structure relaxed from parallel spins, rougher runs with fewer k-points give the states these energies in meV per Ag, by the share of Ag–Ag pairs that are opposed: this order (half at 4.61 Å, half at 6.52 Å and half at 7.88 Å), −0.7; half at 4.61 Å, half at 6.52 Å and none at 7.88 Å, −0.6; half at 4.61 Å, half at 6.52 Å and all at 7.88 Å, −0.6; parallel, 0; all at 4.61 Å, none at 6.52 Å and all at 7.88 Å, +21. With the full k-points, and relaxed only where that promised a gain, this state lies 0.8 meV per Ag below parallel spins. This order promised next to none, so its structure is the one to which the parallel start relaxed. The gap depends on the order: in PBE+D3 and on the same k-points, the other state, with a net moment of 1.0 μB per formula unit, has a gap that is 0.29 eV narrower. The list leaves out further states, from +0.1 up.", "Band gap (PBE+D3): 0.53 eV, indirect. The least direct gap is 0.54 eV. That is in the zone of the magnetic cell, which is twice as large as the crystal's primitive cell and folds its bands."]}, "run_times": {"this_calculation": ["PBE+D3 single point, 15 runs: from 8 s (14 atoms, 36 k-points, spin-polarised, light settings) to 64 s (28 atoms, 24 k-points, spin-polarised, light settings) on 4 vCPUs, summing to 6.3 min.", "PBE+D3 single point, 3 runs (28 atoms, spin-polarised): from 15 s (18 k-points, light settings) to 76 s (96 k-points) on 16 vCPUs, summing to 2.2 min.", "PBE+D3 relaxation (14 atoms, 144 k-points, spin-polarised, 8 steps): 16 s on 16 vCPUs (AMD EPYC).", "PBE+D3 relaxation (14 atoms, 36 k-points, spin-polarised, 5 steps): 22 s on 4 vCPUs (Intel Xeon).", "PBE+D3 single point with band energies, 3 runs (28 atoms, 96 k-points, spin-polarised): from 58 s (bands at 17 k-points) to 2.4 min (bands at 95 k-points) on 16 vCPUs (Intel Xeon), summing to 4.8 min.", "s-dftd3, D3 dispersion energies at several volumes (14 atoms): 1 s on 4 vCPUs (AMD EPYC).", "Together these used 2.4 vCPU-hours."]}}